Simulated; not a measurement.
{"formula": "C12H6N4O2S", "space_group": "P-1", "property": "Bader charges", "method": {"name": "r²SCAN+rVV10, with Bader's analysis of the density", "program": "our DFT code", "known_error": "In our tests on over 100 crystals, our DFT code's and VASP's mean charges of an element differed by 0.01 e in the median, and by about 0.3 e at most, in perchlorates, where our DFT code's match a calculation with all the electrons."}, "notes": ["Sites are numbered by element in the order of the structure's list, and are given only where an element's atoms differ by 0.05 e or more.", "A Bader charge is not an oxidation state: in a salt it's usually smaller, and in an alloy it also counts how the atoms share the space.", "Our own script averages the atoms' charges, and gives any maximum of the density on a bond between two like atoms of a non-metal or metalloid to those atoms."], "caution": "The crystal's structure or ground state is in some doubt; see the notes after the results.", "structure": {"cell": {"a": 5.013, "b": 8.724, "c": 12.353, "alpha": 71.47, "beta": 87.76, "gamma": 87.41}, "sites": [["C", "2i", 0.0483, 0.2538, 0.048], ["C", "2i", 0.069, 0.025, 0.2605], ["C", "2i", 0.0774, 0.9064, 0.3773], ["C", "2i", 0.0902, 0.6987, 0.597], ["C", "2i", 0.0977, 0.3243, 0.4746], ["C", "2i", 0.1049, 0.2198, 0.5867], ["C", "2i", 0.1179, 0.9875, 0.8184], ["C", "2i", 0.1277, 0.8707, 0.9261], ["C", "2i", 0.2321, 0.2535, 0.13], ["C", "2i", 0.2693, 0.8227, 0.5529], ["C", "2i", 0.2783, 0.2446, 0.6691], ["C", "2i", 0.2828, 0.126, 0.7882], ["H", "2i", 0.0499, 0.3473, 0.9658], ["H", "2i", 0.1022, 0.6218, 0.6849], ["H", "2i", 0.2384, 0.421, 0.4467], ["H", "2i", 0.2716, 0.8811, 0.9865], ["H", "2i", 0.3775, 0.3475, 0.1119], ["H", "2i", 0.4251, 0.8432, 0.6053], ["O", "2i", 0.1633, 0.6597, 0.2229], ["O", "2i", 0.4229, 0.467, 0.8262], ["N", "2i", 0.2438, 0.1433, 0.2333], ["N", "2i", 0.2636, 0.9241, 0.4461], ["N", "2i", 0.4265, 0.3673, 0.6541], ["N", "2i", 0.4333, 0.1656, 0.8566], ["S", "2i", 0.4499, 0.6524, 0.2177]], "relaxed_in": "r²SCAN+rVV10", "starting_structure": "a measured one from the Crystallography Open Database"}, "values": {"mean_charges_e": {"C": 0.31, "H": 0.12, "O": -1.36, "N": -1.27, "S": 3.4}, "charges_of_unlike_sites_e": {"C1": -0.01, "C2": 0.59, "C3": 0.59, "C4": 0.0, "C5": -0.02, "C6": 0.03, "C7": 0.02, "C8": -0.03, "C9": 0.57, "C10": 0.55, "C11": 0.71, "C12": 0.71}, "mean_basin_volumes_Å3": {"C": 9.5, "H": 6.0, "O": 18.3, "N": 15.4, "S": 5.0}}, "ground_state": {"method": "r²SCAN+rVV10", "program": "our DFT code", "energy_above_hull_meV_per_atom": 295, "magnetic_order": "none"}, "notes_on_the_results": {"notes": ["The remaining notes are on the crystal's structure and ground state.", "In our tests on crystals of molecules, so narrow a gap in r²SCAN+rVV10 was typically 25 to 40% narrower than HSE06's, which may itself be too narrow."]}, "run_times": {"this_property": ["Our DFT code, r²SCAN+rVV10 single point with Bader charges (50 atoms, 96 k-points): 40 s on 16 vCPUs (AMD EPYC)."]}}